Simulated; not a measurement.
{"material": "amorphous As₅₀Se₃₄Te₁₆", "family": "infrared chalcogenide glasses", "design": {"base": "As", "second": "Te", "second_percent": 16, "third": "Se", "third_percent": 34, "fourth": null, "fourth_percent": 0}, "nominal_atomic_percent": {"As": 50.0, "Se": 34.0, "Te": 16.0}, "method": "A learned potential (a NEP) cooled 6 melts of about 100 atoms (starting temperature 1200 K) at 0.7 K/ps, under 0.3 GPa, and another, PET-MAD, annealed them. r²SCAN+rVV10 then relaxed each glass's atoms and volume at 0 K. The melts were cooled under a load, which was chosen to bring six trial glasses near their measured densities. So fast a quench leaves more disorder than a real glass has, and the composition may really crystallise or unmix. VASP then calculated the cells in r²SCAN+rVV10 at one k-point, without spin. A cell counts as relaxed if no force is over 0.15 eV/Å. A learned potential proposes how the ions follow a strain or a field, and directions in which it slides are pinned. That can leave one cell's modulus a fifth too high. The moduli are Voigt's averages, an upper bound. Neighbours are counted within 0.4 Å of the sum of their covalent radii but not across four-membered rings, and their means are over the atoms. The mean bond length averages each kind of bond's median. The formation energy is from the elements' crystals and molecules, whose runs had their own cutoff and k-meshes, with no correction. The electrons' responses are plain r²SCAN's. The spectrum is of independent electrons on a finer mesh, with the empty bands raised by HSE06's shift. Tauc's line is fitted where α is 100,000 to 400,000 per cm. The index is at 1550 nm, from that spectrum alone. The index leaves out the defects' absorption, below the Tauc gap or under 0.25 eV in r²SCAN. A nearly gapless cell's index can be a fifth from the others'.", "check_against_measurements": {"summary": "Against measurements on chalcogenide films and glasses, this method's mean error, and its root-mean-square error in a change, were: density 3% low and 4% (32 cases, and 1 with no value); Young's modulus 14% low and 20% (32 cases); index 7% high and 11% (18 cases); dielectric constant κ 4% high and 24% (8 cases, and 2 with no value); Tauc gap 22% low and 29% (27 cases). Over amorphous materials of all sorts, they were 1% high and 2% for 50 bond lengths, and 1% high and 13% for 53 coordination numbers. Between like materials the Tauc gap did no better than predicting no change. There were too few cases to judge dielectric constant κ. No formation energy or thermal conductivity was compared.", "properties": {"density": {"bar": "met", "least_change_taken_as_resolved": "10%"}, "Young's modulus": {"bar": "missed, with an error in a change of 20%, against a bar of 13% and 44% for predicting no change", "least_change_taken_as_resolved": "22%"}, "refractive index": {"bar": "missed, with an error in a change of 11%, against a bar of 3.5% and 22% for predicting no change", "least_change_taken_as_resolved": "13%"}, "mean bond length": {"bar": "missed, with an error in a change of 2.7% among films, against a bar of 2% and 22% for predicting no change", "least_change_taken_as_resolved": "4%"}, "mean coordination number": {"bar": "missed, with an error in a change of 13% (15% among films), against a bar of 10% and 69% for predicting no change", "least_change_taken_as_resolved": "17%"}}, "failed": {"Tauc gap, between like materials": "an error in a change of 29%, against a bar of 9% and 24% for predicting no change"}}, "remarks": ["Tauc's line is fitted to the cells' mean r²SCAN spectrum of independent electrons, raised by that much, where α is 100,000 to 400,000 cm⁻¹."], "density_g_per_cm3": {"mean": 4.764, "standard_error": 0.019, "cells": 6}, "youngs_modulus_gpa": {"mean": 17.129, "standard_error": 1.192, "cells": 6}, "refractive_index": {"mean": 3.303, "standard_error": 0.053, "cells": 4}, "static_dielectric_constant": {"mean": 13.119, "standard_error": 0.844, "cells": 3}, "tauc_gap_ev": {"mean": 1.151, "standard_error": 0.038, "cells": 4}, "mean_coordination": {"mean": 2.51, "standard_error": 0.004, "cells": 6}, "mean_bond_length_angstrom": {"mean": 2.498, "standard_error": 0.001, "cells": 6}, "formation_energy_ev_per_atom": {"mean": 0.028, "standard_error": 0.003, "cells": 6}, "reuss_lower_bound_on_youngs_modulus_gpa": 15.594, "neighbours": {"As": {"As": {"number": 1.173, "median_distance_angstrom": 2.505}, "Se": {"number": 1.313, "median_distance_angstrom": 2.425}, "Te": {"number": 0.517, "median_distance_angstrom": 2.648}}, "Se": {"As": {"number": 1.931, "median_distance_angstrom": 2.425}, "Te": {"number": 0.074, "median_distance_angstrom": 2.559}}, "Te": {"As": {"number": 1.615, "median_distance_angstrom": 2.648}, "Se": {"number": 0.156, "median_distance_angstrom": 2.559}, "Te": {"number": 0.271, "median_distance_angstrom": 2.763}}}, "spectrum": {"note": "Near and below the gap it includes the defect states that so fast a quench leaves.", "photon_energy_ev": [0.2, 0.7, 1.2, 1.7, 2.2, 2.7, 3.2, 3.7, 4.2], "epsilon_2": [0.0, 0.0, 0.21, 3.518, 7.399, 10.194, 11.482, 12.011, 11.908]}, "notes_on_the_results": {"remarks": ["Cell 2 gave no response to a field. Its Born charges missed their sum rule by over 0.1 e an atom, as a stalled run's can, and it is left out.", "HSE06's highest filled and lowest empty levels at Γ, which may be a defect's, lie 1.29, 1.25, 1.36, 1.27 eV apart in the cells. It puts the six levels on each side of the gap 0.42 eV further apart, on average, than r²SCAN does.", "The cells' own indices are 3.223, 3.420, 3.202, 3.362, and those cells' mean density is 4.763 g/cm³."]}, "run_times": ["melt and quench on a learned NEP in LAMMPS, and an anneal on PET-MAD-S 1.6, 6 runs (100 atoms): 1,156 to 1,671 s each on 4 vCPUs (AMD EPYC).", "r²SCAN+rVV10 relaxation in VASP, 6 runs (100 atoms): 584 to 1,285 s each on 16 vCPUs (AMD EPYC, Intel Xeon).", "r²SCAN response to a field in VASP, 4 runs (100 atoms): 1,845 to 3,624 s each on 16 vCPUs (AMD EPYC, Intel Xeon).", "r²SCAN+rVV10 force constants in VASP, 3 runs (100 atoms): 563 to 852 s each on 16 vCPUs (AMD EPYC, Intel Xeon).", "r²SCAN+rVV10 elastic constants in VASP, 6 runs (100 atoms): 692 to 1,816 s each on 16 vCPUs (AMD EPYC, Intel Xeon).", "HSE06 levels in VASP, 4 runs (100 atoms): 200 to 360 s each on 16 vCPUs (AMD EPYC).", "r²SCAN optical spectrum in VASP, 4 runs (100 atoms): 407 to 754 s each on 16 vCPUs (AMD EPYC, Intel Xeon)."]}